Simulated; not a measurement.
{"formula": "NaLa6FeI12", "space_group": "R-3", "property": "Bader charges", "method": {"name": "r²SCAN+rVV10, with Bader's analysis of the density", "program": "our DFT code", "known_error": "In our tests on over 100 crystals, our DFT code's and VASP's mean charges of an element differed by 0.01 e in the median, and by about 0.3 e at most, in perchlorates, where our DFT code's match a calculation with all the electrons."}, "notes": ["A Bader charge is not an oxidation state: in a salt it's usually smaller, and in an alloy it also counts how the atoms share the space.", "Our own script averages the atoms' charges, and gives any maximum of the density on a bond between two like atoms of a non-metal or metalloid to those atoms.", "The values leave out spin–orbit coupling.", "The remaining notes are on the crystal's structure and ground state.", "Without a U, the gap in r²SCAN+rVV10 of a compound with moments on an open d shell can be several times too narrow.", "r²SCAN+rVV10 can choose the wrong magnetic order, or give one to a crystal that really has none.", "r²SCAN puts the magnetic metals Cr, Fe and Co too low in energy beside many of their compounds, so this crystal's energy above the hull may be too high."], "caution": "Some of these results are doubtful; see the notes after them.", "values": {"mean_charges_e": null}, "structure": {"cell": {"a": 16.058, "c": 10.98}, "sites": [["Na", "3a", 0, 0, 0], ["La", "18f", 0.0452, 0.1614, 0.3494], ["Fe", "3b", 0, 0, 0.5], ["I", "18f", 0.0186, 0.5876, 0.1652], ["I", "18f", 0.0514, 0.1832, 0.8363]], "relaxed_in": "r²SCAN+rVV10", "starting_structure": "a calculated one from the Open Quantum Materials Database"}, "ground_state": {"method": "r²SCAN+rVV10", "program": "our DFT code", "energy_above_hull_meV_per_atom": 32, "magnetic_order": "antiferromagnetic", "kind_of_order_is_decided_in_this_method": false}, "notes_on_the_results": {"notes": ["A run for this analysis departs from the ground state's: a moment differs by 2.89 μB. So one of the two isn't converged, or they are in different states. For that reason its figures, which follow, don't count as the crystal's values.", "Bader charges, in e, as each element's mean: Na +0.86, La +1.54, Fe −1.89 and I −0.69.", "The atoms' regions have mean volumes, in Å³, of: Na 9.9, La 24.7, Fe 31.0 and I 51.6."]}, "run_times": {"this_property": ["Our DFT code, r²SCAN+rVV10 single point with Bader charges (40 atoms, 32 k-points, spin-polarised): 2.6 min on 16 vCPUs (AMD EPYC)."]}}